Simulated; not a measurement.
{"formula": "C22H40N6NiO2", "space_group": "P-1", "property": "electric field gradients and quadrupole couplings", "method": {"name": "r²SCAN+rVV10", "program": "our DFT code", "known_error": "In our tests on 74 crystals, none a known magnet or with a U, 83 quadrupole couplings lay typically 10% from the measured ones, but small ones can be far off, and in four salts with nearly degenerate d orbitals Fe's Mössbauer splittings were mostly 1.6 to 3 times too large."}, "notes": ["The gradients are for atoms at rest. Vzz is the tensor's principal value of largest size. A coupling is the size of eQVzz/h, for the isotope's tabulated quadrupole moment Q (Stone, IAEA, INDC(NDS)-0833, 2021). A site's number counts its element's sites in the structure's order.", "The gradient at Ni is less sure than the known error says. In our repeats of gradients over 0.3 × 10²¹ V/m² that passed our other checks, our DFT code's and VASP's sizes differed by over a quarter at 17 of 48 sites of Ni and 12 of 44 of Ir, against 4% of all others.", "The gradients are those of the magnetic state, whose order, uneven filling of the orbitals or slight distortion can give a site a gradient or an asymmetry that the structure's symmetry forbids. Where it makes a site's atoms differ, the largest is given. An NQR line leaves out the hyperfine field of that order, which would split it.", "Our tests had no ²H, and no ¹⁴N in a molecule. Where water or a CH₃, NH₃ or NH₄ group turns, a measured coupling is an average, and can be far smaller.", "The remaining notes are on the crystal's structure and ground state.", "Without a U, the gap in r²SCAN+rVV10 of a compound with moments on an open d shell can be several times too narrow.", "r²SCAN+rVV10 can choose the wrong magnetic order, or give one to a crystal that really has none."], "caution": "Some of these results are doubtful; see the notes after them.", "structure": {"cell": {"a": 8.218, "b": 8.478, "c": 8.984, "alpha": 68.54, "beta": 71.72, "gamma": 77.06}, "sites": [["N", "2i", 0.0634, 0.0292, 0.7507], ["N", "2i", 0.1902, 0.7872, 0.0109], ["N", "2i", 0.1956, 0.1381, 0.9702], ["H", "2i", 0.0332, 0.0239, 0.2553], ["H", "2i", 0.0649, 0.4151, 0.848], ["H", "2i", 0.0358, 0.4211, 0.2974], ["H", "2i", 0.0954, 0.2187, 0.514], ["H", "2i", 0.1169, 0.4461, 0.0853], ["H", "2i", 0.1159, 0.6912, 0.8627], ["H", "2i", 0.1518, 0.2653, 0.6665], ["H", "2i", 0.1369, 0.5831, 0.4215], ["H", "2i", 0.159, 0.8336, 0.5489], ["H", "2i", 0.2195, 0.7767, 0.3003], ["H", "2i", 0.2725, 1.0132, 0.4462], ["H", "2i", 0.2929, 0.8412, 1.0038], ["H", "2i", 0.3067, 0.566, 0.161], ["H", "2i", 0.3292, 0.9871, 0.7129], ["H", "2i", 0.3266, 0.5367, 0.6578], ["H", "2i", 0.3878, 0.5099, 0.9195], ["H", "2i", 0.4603, 0.7556, 0.3949], ["H", "2i", 0.4509, 0.4808, 0.3663], ["H", "2i", 0.4581, 0.1661, 0.4901], ["H", "2i", 0.499, 0.6907, 0.8212], ["Ni", "1a", 0, 0, 0], ["C", "2i", 0.0571, 0.2086, 0.6455], ["C", "2i", 0.0588, 0.5158, 0.174], ["C", "2i", 0.1243, 0.6966, 0.3146], ["C", "2i", 0.1771, 0.6364, 0.1628], ["C", "2i", 0.2253, 0.7505, 0.8546], ["C", "2i", 0.2284, 0.921, 0.7133], ["C", "2i", 0.2671, 0.8914, 0.5471], ["C", "2i", 0.3378, 0.168, 0.9466], ["C", "2i", 0.3927, 0.6323, 0.8204], ["C", "2i", 0.4283, 0.6035, 0.6546], ["C", "2i", 0.4347, 0.7732, 0.5152], ["O", "2i", 0.4804, 0.2037, 0.9211]], "relaxed_in": "r²SCAN+rVV10", "starting_structure": "a measured one from the Crystallography Open Database"}, "values": {"sites": {"N1": {"Vzz_1e21_V_per_m2": -8.4, "asymmetry": 0.17, "Vzz_axis": "at 72° to the line to its nearest atom, an H", "isotope": "14N", "quadrupole_coupling_size_MHz": 4.15, "highest_NQR_line_MHz": 3.29}, "N2": {"Vzz_1e21_V_per_m2": -7.76, "asymmetry": 0.37, "Vzz_axis": "at 64° to the line to its nearest atom, an H", "isotope": "14N", "quadrupole_coupling_size_MHz": 3.83, "highest_NQR_line_MHz": 3.23}, "N3": {"Vzz_1e21_V_per_m2": 0.32, "asymmetry": 0.83, "Vzz_axis": "at 29° to its shortest bond (to C)", "isotope": "14N", "quadrupole_coupling_size_MHz": 0.161, "highest_NQR_line_MHz": 0.154}, "H1": {"Vzz_1e21_V_per_m2": 3.43, "asymmetry": 0.15, "isotope": "2H", "quadrupole_coupling_size_MHz": 0.237, "highest_NQR_line_MHz": 0.187}, "H2": {"Vzz_1e21_V_per_m2": 2.71, "asymmetry": 0.01, "isotope": "2H", "quadrupole_coupling_size_MHz": 0.187, "highest_NQR_line_MHz": 0.141}, "H3": {"Vzz_1e21_V_per_m2": 2.84, "asymmetry": 0.03, "isotope": "2H", "quadrupole_coupling_size_MHz": 0.196, "highest_NQR_line_MHz": 0.149}, "H4": {"Vzz_1e21_V_per_m2": 2.65, "asymmetry": 0.06, "isotope": "2H", "quadrupole_coupling_size_MHz": 0.183, "highest_NQR_line_MHz": 0.14}, "H5": {"Vzz_1e21_V_per_m2": 2.77, "asymmetry": 0.03, "isotope": "2H", "quadrupole_coupling_size_MHz": 0.191, "highest_NQR_line_MHz": 0.145}, "H6": {"Vzz_1e21_V_per_m2": 2.63, "asymmetry": 0.04, "isotope": "2H", "quadrupole_coupling_size_MHz": 0.182, "highest_NQR_line_MHz": 0.138}, "H7": {"Vzz_1e21_V_per_m2": 2.67, "asymmetry": 0.05, "isotope": "2H", "quadrupole_coupling_size_MHz": 0.185, "highest_NQR_line_MHz": 0.141}, "H8": {"Vzz_1e21_V_per_m2": 2.73, "asymmetry": 0.04, "isotope": "2H", "quadrupole_coupling_size_MHz": 0.189, "highest_NQR_line_MHz": 0.143}, "H9": {"Vzz_1e21_V_per_m2": 2.69, "asymmetry": 0.02, "isotope": "2H", "quadrupole_coupling_size_MHz": 0.186, "highest_NQR_line_MHz": 0.141}, "H10": {"Vzz_1e21_V_per_m2": 2.67, "asymmetry": 0.03, "isotope": "2H", "quadrupole_coupling_size_MHz": 0.185, "highest_NQR_line_MHz": 0.14}, "H11": {"Vzz_1e21_V_per_m2": 2.74, "asymmetry": 0.01, "isotope": "2H", "quadrupole_coupling_size_MHz": 0.189, "highest_NQR_line_MHz": 0.143}, "H12": {"Vzz_1e21_V_per_m2": 3.19, "asymmetry": 0.15, "isotope": "2H", "quadrupole_coupling_size_MHz": 0.221, "highest_NQR_line_MHz": 0.174}, "H13": {"Vzz_1e21_V_per_m2": 2.62, "asymmetry": 0.04, "isotope": "2H", "quadrupole_coupling_size_MHz": 0.181, "highest_NQR_line_MHz": 0.138}, "H14": {"Vzz_1e21_V_per_m2": 2.6, "asymmetry": 0.04, "isotope": "2H", "quadrupole_coupling_size_MHz": 0.18, "highest_NQR_line_MHz": 0.136}, "H15": {"Vzz_1e21_V_per_m2": 2.71, "asymmetry": 0.02, "isotope": "2H", "quadrupole_coupling_size_MHz": 0.187, "highest_NQR_line_MHz": 0.141}, "H16": {"Vzz_1e21_V_per_m2": 2.73, "asymmetry": 0.02, "isotope": "2H", "quadrupole_coupling_size_MHz": 0.189, "highest_NQR_line_MHz": 0.142}, "H17": {"Vzz_1e21_V_per_m2": 2.69, "asymmetry": 0.01, "isotope": "2H", "quadrupole_coupling_size_MHz": 0.186, "highest_NQR_line_MHz": 0.14}, "H18": {"Vzz_1e21_V_per_m2": 2.78, "asymmetry": 0.01, "isotope": "2H", "quadrupole_coupling_size_MHz": 0.192, "highest_NQR_line_MHz": 0.145}, "H19": {"Vzz_1e21_V_per_m2": 2.74, "asymmetry": 0.02, "isotope": "2H", "quadrupole_coupling_size_MHz": 0.189, "highest_NQR_line_MHz": 0.143}, "H20": {"Vzz_1e21_V_per_m2": 2.66, "asymmetry": 0.02, "isotope": "2H", "quadrupole_coupling_size_MHz": 0.184, "highest_NQR_line_MHz": 0.139}, "Ni": {"Vzz_1e21_V_per_m2": 4.43, "asymmetry": 0.23, "isotope": "61Ni", "quadrupole_coupling_size_MHz": 17.4, "highest_NQR_line_MHz": 8.76}, "C1": {"Vzz_1e21_V_per_m2": 2.46, "asymmetry": 0.32}, "C2": {"Vzz_1e21_V_per_m2": 0.65, "asymmetry": 0.82}, "C3": {"Vzz_1e21_V_per_m2": -0.55, "asymmetry": 0.97}, "C4": {"Vzz_1e21_V_per_m2": 2.33, "asymmetry": 0.38}, "C5": {"Vzz_1e21_V_per_m2": 2.22, "asymmetry": 0.24}, "C6": {"Vzz_1e21_V_per_m2": 2.39, "asymmetry": 0.14}, "C7": {"Vzz_1e21_V_per_m2": 0.32, "asymmetry": 0.8}, "C8": {"Vzz_1e21_V_per_m2": -2.96, "asymmetry": 0.05}, "C9": {"Vzz_1e21_V_per_m2": -0.61, "asymmetry": 0.46}, "C10": {"Vzz_1e21_V_per_m2": -0.4, "asymmetry": 0.5}, "C11": {"Vzz_1e21_V_per_m2": -0.59, "asymmetry": 0.83}, "O": {"Vzz_1e21_V_per_m2": 10.7, "asymmetry": 0.05, "isotope": "17O", "quadrupole_coupling_size_MHz": 6.63, "highest_NQR_line_MHz": 1.99}}}, "ground_state": {"method": "r²SCAN+rVV10", "program": "our DFT code", "energy_above_hull_meV_per_atom": 91, "magnetic_order": "ferromagnetic", "kind_of_order_is_decided_in_this_method": false}, "notes_on_the_results": {"notes": ["By Löwdin's projections, N1's p orbital along the axis of Vzz holds 1.65 electrons, and the two across it 1.21 each on average; N2's p orbital along the axis of Vzz holds 1.65 electrons, and the two across it 1.21 each on average; N3's p orbital along the axis of Vzz holds 1.40 electrons, and the two across it 1.37 each on average. These counts move charge from anions to cations, so they compare only between sites with like neighbours, and to about 0.03 electron. In our tests such counts followed large changes of a gradient, but not always those of about 10%.", "Where the asymmetry is near 1, Vzz's sign and axis say little.", "The remaining notes are on the crystal's structure and ground state.", "Its volume ends 5% smaller than in the measured structure from which it began. The calculation leaves out thermal and zero-point expansion.", "The magnetic order is undecided, since the lowest states are too close to rank with confidence. The spins lie 8.2 Å or more apart and hardly couple, so they would be paramagnetic at all but the lowest temperatures."]}, "run_times": {"this_property": ["Our DFT code, r²SCAN+rVV10 single point with electric field gradients (71 atoms, 80 k-points, spin-polarised): 87 s on 16 vCPUs (AMD EPYC).", "Our DFT code, r²SCAN+rVV10 single point (71 atoms, 80 k-points, spin-polarised): 2.0 min on 16 vCPUs (AMD EPYC).", "Together these used 56 vCPU-minutes."]}}